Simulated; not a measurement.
{"formula": "BaHfN2", "space_group": "P4/nmm", "property": "point defect", "of": {"defect": "Nb on Hf's site"}, "method": {"name": "r²SCAN supercell at one k-point, searched from several starting structures in PBEsol, relaxed in VASP, given its energies by single points in our DFT code, corrected for its size, and set against HSE06's band edges", "program": "VASP 6.6.1 for the supercells' structures, with our DFT code for their energies, our DFT code for the band edges and the permittivity, and pydefect 0.10.1 for the correction", "known_error": "Twenty donors' levels were 0.15 eV from measured ones on average, but the seven deeper than 0.1 eV were 0.4 off and the worst 1.4; formation energies were 0.5 eV off for Schottky and Frenkel pairs, nearly all in halides, and a like calculation of neutral oxygen vacancies was 0.8 eV off. All those tests but the oxygen vacancies' had VASP's energies for the supercells, and not our DFT code's. The cells weren't relaxed again in our DFT code, which would usually change the energies only slightly."}, "notes": ["Charges from +1 to −1 were calculated, in a supercell of 64 atoms whose images lie 11.7 Å apart. There, at one mean-value k-point, away from Γ, VASP relaxed eight defect structures with PBEsol, and then, with r²SCAN, the best at each charge that the defect held. A relaxation stops, often at its first step in the second functional, once it is predicted to gain under 4 meV more in the first or 8 meV in the second, and that gain is counted. One that runs out of steps may have up to 50 meV left. The size correction (after Kumagai and Oba) uses a static permittivity of 20 to 31 by axis.", "The remaining notes are on the crystal's structure and ground state.", "The gap in r²SCAN is typically 20 to 30% too narrow, by our tests."], "caution": "Some of these results are doubtful; see the notes after them.", "values": {"host_band_gap_eV": 2.29, "stable_charges": [1, 0], "further_charges_may_be_stable": true, "transition_levels": [{"charges": "+1/0", "above_valence_band_eV": 2.16, "below_conduction_band_eV": 0.13}], "formation_energy_with_fermi_level_at_valence_band_top_eV": {"+1": -1.65, "0": 0.51, "-1": 3.28}, "formation_energy_with_fermi_level_in_mid_gap_eV": -0.51, "growth_for_these_energies": {"favours_the_defect": "most", "chemical_potentials_from_elements_at_0_K_eV": {"Nb": -0.49, "Hf": -1.69}, "in_equilibrium_with": ["solid NbN from the Materials Project", "solid Ba₂NbN₃ from the Materials Project"]}, "unpaired_electrons": {"+1": 0, "0": 1}}, "structure": {"origin_choice": 2, "cell": {"a": 4.132, "c": 8.394}, "sites": [["Ba", "2c", 0.25, 0.25, 0.3486], ["Hf", "2c", 0.25, 0.25, 0.9145], ["N", "2a", 0.75, 0.25, 0], ["N", "2c", 0.25, 0.25, 0.679]], "relaxed_in": "r²SCAN", "starting_structure": "a calculated one from the Materials Project"}, "ground_state": {"method": "r²SCAN", "program": "our DFT code", "energy_above_hull_meV_per_atom": 0, "magnetic_order": "none"}, "notes_on_the_results": {"notes": ["Aligned by the mean electrostatic potential, HSE06's valence-band top lies 0.46 eV below r²SCAN's, and its conduction-band bottom 0.12 eV above r²SCAN's, whose gap is 1.70 eV with the supercell's settings. These values leave out spin–orbit coupling, which narrows the ground state's gap by 0.07 eV. Unless it is said below, a deep level stays put while those edges move, so its depth changes by that edge's shift.", "The formation energies and levels are from single points in our DFT code with r²SCAN, at the same k-point, on the structures that VASP relaxed: the perfect cell's and the defect's at charges of +1, 0 and −1. The elements' energies are our DFT code's too, as the chemical potentials are. The structures, the spins and the orbitals that decide which states count are VASP's. So are r²SCAN's own gap and band edges above.", "No negative state was found to be stable in the gap (though the crossing (0/−1) lies only 0.48 eV inside the conduction band).", "At a charge of +1, it has 5 N at 1.85 to 2.14 Å, where Hf had 5 N at 1.98 to 2.19 Å. At a charge of 0, with one unpaired electron and 57% of the atoms' spin on one Nb, it has 5 N at 1.88 to 2.19 Å, where Hf had 5 N at 1.98 to 2.19 Å.", "Where Nb has a partly filled d or f shell, its levels are less sure, since r²SCAN misplaces such a shell. At a charge of −1 the extra electrons spread widely from each of the search's usual starting structures that settled in PBEsol, whose conduction band lies too low. So four distorted starting structures were relaxed again at a k-point where that band lies 0.69 eV higher. None gave a settled structure with those electrons localised in the gap. A DX centre isn't ruled out.", "N₂ is taken as no richer than at 1000 K and 1 bar, and all else is at 0 K. With the Fermi level less than 1.65 eV above the valence-band top its energy is below zero, so it would form until it had pushed the Fermi level back.", "At a charge of −1, where it isn't stable, the last carriers may be the band's own, which only so small a cell holds near the defect. Only the nearest neighbours are listed, so longer bonds may be left out."]}, "run_times": {"this_property": ["Our DFT code, r²SCAN single point, 5 runs: from 10 s (8 atoms, 64 k-points) to 82 s (64 atoms, 1 k-point, spin-polarised) on 4 vCPUs (Intel Xeon), summing to 3.6 min.", "Our DFT code, HSE06 single point with band energies (8 atoms, 64 k-points, bands at 1 k-point): 25 s on 16 vCPUs (AMD EPYC).", "Our DFT code, r²SCAN single point with band energies (8 atoms, 128 k-points, bands at 4 k-points): 8 s on 4 vCPUs (AMD EPYC).", "Our DFT code, r²SCAN DFPT Γ-point phonons, permittivity and Born charges with their ground state (8 atoms, 100 k-points, further k-points of its own for the field's response): 25 s on 16 vCPUs (AMD EPYC).", "pydefect, finite-size charge corrections, 11 runs: 2 s each on 4 vCPUs (Intel Xeon), summing to 22 s.", "Its runs, timed or not, include those on the perfect crystal, and any on an element, but not those behind its hull of competing phases."]}}